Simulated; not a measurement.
{"formula": "Ag2FeGeSe4", "space_group": "Pmn2_1", "property": "effective masses", "method": {"name": "r²SCAN without spin–orbit coupling or phonons, as the bare bands' conductivity masses, averaged over each edge's carriers at 300 K", "program": "The DFT code and BoltzTraP2 26.3.1", "known_error": "We have no test on magnets, whose masses depend strongly on the functional."}, "notes": ["A carrier's mass is the harmonic mean over directions.", "The distance to the next band is the least at one k-point, among the states within 0.1 eV of the edge.", "The masses are averaged over magnetic domains.", "The moments are held in their order, which a real crystal may have lost at 300 K. Another order, even of nearly the same energy, can halve or double a heavy mass.", "The remaining notes are on the crystal's structure and ground state.", "r²SCAN can choose the wrong magnetic order, or give one to a crystal that really has none."], "caution": "Some of these results are doubtful; see the notes after them.", "values": {"electron_mass_mₑ": 0.49, "electron_masses_by_direction_mₑ": {"along c": 0.42, "along a": 0.52, "along b": 0.56}, "electron_density_of_states_mass_mₑ": 0.41, "effective_density_of_conduction_states_at_300_K_per_cm3": 6.7e+18, "distance_to_the_next_conduction_band_of_its_spin_eV": 0.25, "hole_mass_mₑ": 2.8, "hole_masses_by_direction_mₑ": {"along c": 1.3, "along a": 3.8, "along b": 23}, "hole_density_of_states_mass_mₑ": 5.0, "effective_density_of_valence_states_at_300_K_per_cm3": 2.8e+20, "distance_to_the_next_valence_band_of_its_spin_eV": 0.0}, "structure": {"cell": {"a": 7.962, "b": 7.293, "c": 6.824}, "sites": [["Ag", "4b", 0.2431, 0.1775, 0], ["Fe", "2a", 0, 0.3468, 0.4731], ["Ge", "2a", 0, 0.6626, 0.9816], ["Se", "2a", 0, 0.3674, 0.8316], ["Se", "2a", 0, 0.6487, 0.3323], ["Se", "4b", 0.2526, 0.1713, 0.3828]], "relaxed_in": "r²SCAN", "starting_structure": "a calculated one from the Materials Cloud three-dimensional crystals database, as copied in the data set Massive Atomic Diversity"}, "ground_state": {"method": "r²SCAN", "program": "dft", "energy_above_hull_meV_per_atom": 19, "magnetic_order": "antiferromagnetic"}, "notes_on_the_results": {"notes": ["The gap of these bands, 0.56 eV, is well under HSE06's, 1.31, but HSE06 can overstate the gaps of such compounds, so either may be the nearer.", "The real crystal may be a metal, without these band edges.", "The magnetic cell is twice as large as the crystal's primitive cell. That folds the bands, so the next band can be the same one, brought from another wavevector.", "The remaining notes are on the crystal's structure and ground state.", "Without a U, the gap in r²SCAN of a compound with moments on an open d shell can be several times too narrow."]}, "run_times": {"this_property": ["r²SCAN single point with band energies, 10 runs (32 atoms, 64 k-points, spin-polarised): from 68 s (bands at 1 k-point) to 5.8 min (bands at 160 k-points) on 16 vCPUs, summing to 40 min.", "BoltzTraP2, band interpolation and Boltzmann transport (32 atoms, 18 bands, 500 irreducible k-points): 13 s on 4 vCPUs (Intel Xeon).", "Together these used 11 vCPU-hours."]}}